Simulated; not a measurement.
{"material": "amorphous La₁O₁.₂₉N₀.₁₄ on InGaAs₂", "family": "amorphous insulators on silicon, germanium and other cubic channels", "design": {"channel": "InGaAs2", "host": "La", "guest": null, "share": 0.3, "nitrogen": 0.1}, "what": "one periodic stack of amorphous La₁O₁.₂₉N₀.₁₄ and InGaAs₂(001), with two interfaces", "formula": "Ga24In24La52As40N8O78", "method": "A stack is periodic, with two abrupt interfaces on InGaAs₂(001), and has no native oxide, interlayer, hydrogen or fixed charge. Both of the channel's faces end in Ga and In. The insulator has just enough extra anions to take the electrons of the faces' cut bonds. The channel is an unstrained, ordered cell of eight atoms, and not a random alloy. The insulator was melted and quenched between the faces by the learned potential PET-MAD, with every mass set to 25 u, under restraints that keep the channel whole, its back bonds free of anions, the anions apart and the film unpolarised. Then r²SCAN relaxed it for up to about eight steps at one k-point, with the channel's inner planes held, and lined up the two sides by the potentials at their atoms. The insulator's edges are medians over 6 cells of the glass alone, which PET-MAD quenched and r²SCAN relaxed. They are from PBE0 with 1/ε∞ of exact exchange, in one snapshot of PET-MAD's zero-point and 300 K vibrations. The channel's edges are HSE06's at r²SCAN's lattice, with the valence edge raised as spin–orbit coupling raises r²SCAN's. The code is our DFT code, but for the channel's lattice and spin–orbit shift and the glass's ε∞, which are VASP's.", "check_against_measurements": {"summary": "This method failed its check, against internal photoemission from one group on 12 channels and photoemission from seven groups on silicon. Between channels, a change in the insulator's conduction edge over the channel's valence edge was 0.68 eV off (root mean square), where 0.5 was allowed and predicting no change gives 0.70. A change of insulator was 0.69 eV off for electrons, against 0.64, and 0.87 for holes, against 0.92. Without silica, both were about twice as far off as predicting no change. Against internal photoemission, the conduction edges of insulators other than silica lay 0.5 eV too low on silicon, on average, and 0.5 eV too high on germanium. Barriers for holes were 0.7 eV too high on average, and Al₂O₃'s and HfO₂'s on silicon 0.9 to 2.3 eV too high. Nine of the alloy channels weren't compared, SiGe among them. The channel's gap, which the barrier for electrons subtracts, is unchecked, as are the density, the permittivity and the bonds.", "properties": {}}, "caveats": ["The potential feels no long-range field, and it sets where the ions near the interface end up, and so the interface's dipole. Melting eight pairs again in r²SCAN moved their mean barriers by up to 0.7 eV, and the standard errors leave that out.", "A stack has a gap if r²SCAN gives it over 0.3 eV at its one k-point. The others are averaged in, and the mean is unsound if they are the majority.", "By our own rule, a cell is partly crystallised if its cations' strongest Bragg peak is over half a perfect crystal's. Glassy ones have 0.15 to 0.4 of it, and some lie between.", "The hybrid's gaps of these glasses can miss those of real films by about 2 eV either way. Silica's is 9.9 eV against a measured 8.9 (Afanas'ev and Stesmans, 2000)."], "this_stack": {"electron_barrier_ev": 2.291, "hole_barrier_ev": 1.107, "r2scan_gap_at_one_k_point_ev": 1.275}, "mean_of_all_stacks": {"electron_barrier_ev": 2.419, "hole_barrier_ev": 0.979, "percent_with_a_gap": 90.0}, "partly_crystallised": false, "strongest_bragg_peak_of_the_cations": 0.336, "mean_atom_of_the_channel_faces": {"bonds_to_insulator_anions": 1.875, "bonds_to_insulator_cations": 0.0, "bonds_along_the_face": 0.0, "share_with_under_four_bonds": 0.125}, "largest_force_left_ev_angstrom": 0.278, "quench_ps": 14.4, "structure_from_learned_potential": {"lattice_angstrom": [[11.782, 0.0, 0.0], [0.0, 11.782, 0.0], [0.0, 0.0, 35.005]], "sites_fractional": [["Ga", 0.037, 0.0397, 0.426], ["In", 0.2529, 0.2491, 0.4264], ["Ga", 0.9984, 0.55, 0.4329], ["In", 0.2387, 0.7158, 0.4315], ["Ga", 0.5148, 0.0016, 0.4168], ["In", 0.7336, 0.2353, 0.4238], ["Ga", 0.5462, 0.5508, 0.3961], ["In", 0.7352, 0.7515, 0.4193], ["As", 0.1149, 0.389, 0.3876], ["As", 0.3832, 0.1263, 0.3805], ["As", 0.1296, 0.8776, 0.3868], ["As", 0.377, 0.6379, 0.3744], ["As", 0.6188, 0.3682, 0.378], ["As", 0.8919, 0.1327, 0.3816], ["As", 0.6177, 0.8765, 0.3745], ["As", 0.8858, 0.6348, 0.38], ["Ga", 0.0064, 0.2595, 0.3395], ["In", 0.2495, 0.998, 0.338], ["Ga", 0.0063, 0.759, 0.3392], ["In", 0.2444, 0.4939, 0.337], ["Ga", 0.4951, 0.246, 0.3358], ["In", 0.76, 0.0081, 0.3364], ["Ga", 0.4996, 0.7544, 0.3333], ["In", 0.7593, 0.5039, 0.3365], ["As", 0.1151, 0.125, 0.2945], ["As", 0.385, 0.375, 0.2945], ["As", 0.1151, 0.625, 0.2945], ["As", 0.385, 0.875, 0.2945], ["As", 0.6151, 0.125, 0.2945], ["As", 0.885, 0.375, 0.2945], ["As", 0.6151, 0.625, 0.2945], ["As", 0.885, 0.875, 0.2945], ["Ga", 0.0, 0.0, 0.2524], ["In", 0.25, 0.25, 0.2524], ["Ga", 0.0, 0.5, 0.2524], ["In", 0.25, 0.75, 0.2524], ["Ga", 0.5, 0.0, 0.2524], ["In", 0.75, 0.25, 0.2524], ["Ga", 0.5, 0.5, 0.2524], ["In", 0.75, 0.75, 0.2524], ["As", 0.1151, 0.375, 0.2104], ["As", 0.385, 0.125, 0.2104], ["As", 0.1151, 0.875, 0.2104], ["As", 0.385, 0.625, 0.2104], ["As", 0.6151, 0.375, 0.2104], ["As", 0.885, 0.125, 0.2104], ["As", 0.6151, 0.875, 0.2104], ["As", 0.885, 0.625, 0.2104], ["Ga", 0.0, 0.25, 0.1683], ["In", 0.25, 0.0, 0.1683], ["Ga", 0.0, 0.75, 0.1683], ["In", 0.25, 0.5, 0.1683], ["Ga", 0.5, 0.25, 0.1683], ["In", 0.75, 0.0, 0.1683], ["Ga", 0.5, 0.75, 0.1683], ["In", 0.75, 0.5, 0.1683], ["As", 0.1151, 0.125, 0.1262], ["As", 0.385, 0.375, 0.1262], ["As", 0.1151, 0.625, 0.1262], ["As", 0.385, 0.875, 0.1262], ["As", 0.6151, 0.125, 0.1262], ["As", 0.885, 0.375, 0.1262], ["As", 0.6151, 0.625, 0.1262], ["As", 0.885, 0.875, 0.1262], ["Ga", 0.0013, 0.9995, 0.0848], ["In", 0.2534, 0.2457, 0.0834], ["Ga", 0.9986, 0.501, 0.0866], ["In", 0.2519, 0.7478, 0.0837], ["Ga", 0.5009, 0.9972, 0.0824], ["In", 0.747, 0.2554, 0.0824], ["Ga", 0.4998, 0.502, 0.0816], ["In", 0.7469, 0.7517, 0.0821], ["As", 0.1076, 0.3736, 0.0463], ["As", 0.3925, 0.1281, 0.0389], ["As", 0.1245, 0.8865, 0.0421], ["As", 0.3654, 0.6088, 0.0409], ["As", 0.6261, 0.3894, 0.0368], ["As", 0.8846, 0.1197, 0.0419], ["As", 0.6059, 0.863, 0.0364], ["As", 0.8918, 0.6232, 0.0431], ["Ga", 0.9879, 0.2642, 0.0036], ["In", 0.2925, 0.9687, 0.9988], ["Ga", 0.024, 0.7401, 0.0056], ["In", 0.2178, 0.487, 0.994], ["Ga", 0.5283, 0.245, 0.9958], ["In", 0.713, 0.0348, 0.0054], ["Ga", 0.4586, 0.7339, 0.9942], ["In", 0.7954, 0.4872, 0.9936], ["N", 0.3605, 0.8363, 0.9674], ["La", 0.7327, 0.3107, 0.6537], ["La", 0.5159, 0.1557, 0.7087], ["La", 0.2714, 0.2364, 0.9402], ["O", 0.2561, 0.6116, 0.8119], ["La", 0.2457, 0.6231, 0.7427], ["La", 0.7503, 0.5903, 0.4961], ["O", 0.4173, 0.9759, 0.5439], ["O", 0.1314, 0.9932, 0.6976], ["La", 0.2273, 0.1374, 0.6617], ["La", 0.5284, 0.1012, 0.6001], ["La", 0.5862, 0.4611, 0.7622], ["O", 0.2383, 0.0383, 0.9448], ["La", 0.9652, 0.8027, 0.4962], ["N", 0.7822, 0.7893, 0.4749], ["La", 0.3077, 0.3185, 0.5609], ["La", 0.7399, 0.0878, 0.7795], ["O", 0.1573, 0.3065, 0.8941], ["O", 0.8418, 0.6457, 0.7339], ["O", 0.8278, 0.6887, 0.6233], ["O", 0.9442, 0.8127, 0.9669], ["O", 0.7205, 0.4361, 0.5929], ["O", 0.7568, 0.5718, 0.9434], ["O", 0.6351, 0.462, 0.6975], ["O", 0.6224, 0.6034, 0.4377], ["O", 0.2707, 0.8364, 0.6305], ["La", 0.2475, 0.9584, 0.7515], ["La", 0.199, 0.5833, 0.515], ["O", 0.3839, 0.8139, 0.7274], ["O", 0.7328, 0.1531, 0.6956], ["La", 0.7427, 0.6249, 0.6794], ["La", 0.7268, 0.9701, 0.6719], ["O", 0.3331, 0.771, 0.8782], ["O", 0.5385, 0.2709, 0.6521], ["O", 0.3113, 0.1366, 0.5981], ["O", 0.8622, 0.9369, 0.6247], ["O", 0.1343, 0.6167, 0.8875], ["La", 0.6526, 0.7583, 0.9268], ["La", 0.1034, 0.4307, 0.67], ["O", 0.9583, 0.3922, 0.8588], ["O", 0.8082, 0.7802, 0.8862], ["O", 0.9193, 0.9988, 0.787], ["O", 0.5807, 0.2872, 0.7939], ["O", 0.6171, 0.1033, 0.4414], ["O", 0.5606, 0.6419, 0.7915], ["O", 0.7331, 0.8438, 0.7949], ["La", 0.251, 0.9468, 0.5777], ["O", 0.6357, 0.792, 0.6947], ["O", 0.7658, 0.4926, 0.7972], ["O", 0.3302, 0.1301, 0.7246], ["N", 0.1085, 0.4633, 0.7387], ["O", 0.6128, 0.9066, 0.6148], ["La", 0.1521, 0.4547, 0.8497], ["O", 0.6032, 0.6872, 0.5414], ["O", 0.2675, 0.7533, 0.5492], ["O", 0.4746, 0.0299, 0.6615], ["O", 0.9097, 0.472, 0.4682], ["La", 0.8927, 0.9503, 0.8552], ["La", 0.4583, 0.8283, 0.6601], ["O", 0.0873, 0.0155, 0.6121], ["N", 0.8582, 0.263, 0.7685], ["O", 0.4937, 0.2514, 0.5516], ["O", 0.1166, 0.6488, 0.9751], ["O", 0.4494, 0.3192, 0.9571], ["O", 0.1329, 0.7878, 0.7612], ["O", 0.8487, 0.0556, 0.9247], ["La", 0.7661, 0.0109, 0.4831], ["O", 0.0698, 0.196, 0.9643], ["O", 0.9594, 0.9795, 0.4662], ["O", 0.3821, 0.4932, 0.5325], ["O", 0.9155, 0.2586, 0.5481], ["La", 0.4579, 0.4658, 0.4755], ["La", 0.5427, 0.5248, 0.5762], ["La", 0.9626, 0.6861, 0.9162], ["La", 0.6669, 0.1123, 0.9077], ["O", 0.3968, 0.4578, 0.7398], ["O", 0.1503, 0.3901, 0.5209], ["La", 0.1793, 0.1357, 0.8386], ["La", 0.0271, 0.9887, 0.9439], ["La", 0.2726, 0.636, 0.6124], ["O", 0.7328, 0.171, 0.6036], ["O", 0.2452, 0.9555, 0.8217], ["O", 0.7596, 0.1099, 0.8444], ["N", 0.3494, 0.6497, 0.4736], ["La", 0.5694, 0.8176, 0.7562], ["O", 0.0577, 0.2323, 0.6803], ["O", 0.2739, 0.3115, 0.8177], ["O", 0.571, 0.9348, 0.9054], ["O", 0.8005, 0.2251, 0.478], ["O", 0.2756, 0.3243, 0.6791], ["O", 0.5954, 0.0066, 0.7423], ["O", 0.8685, 0.9403, 0.5411], ["La", 0.2853, 0.6709, 0.9339], ["O", 0.634, 0.311, 0.8826], ["O", 0.9554, 0.7518, 0.8237], ["La", 0.4725, 0.1149, 0.4983], ["La", 0.0304, 0.8833, 0.6569], ["O", 0.3602, 0.4454, 0.6064], ["La", 0.4286, 0.4451, 0.6701], ["O", 0.1379, 0.145, 0.7722], ["La", 0.4464, 0.7912, 0.5098], ["O", 0.3667, 0.2845, 0.4716], ["O", 0.6472, 0.0854, 0.5281], ["La", 0.3793, 0.9509, 0.9023], ["N", 0.6265, 0.1455, 0.9722], ["La", 0.1536, 0.7757, 0.8365], ["La", 0.9071, 0.4512, 0.7456], ["O", 0.0978, 0.545, 0.6066], ["La", 0.5647, 0.4704, 0.9263], ["O", 0.2552, 0.5798, 0.6754], ["La", 0.7107, 0.2787, 0.542], ["O", 0.6111, 0.6381, 0.8757], ["La", 0.9136, 0.0852, 0.5845], ["O", 0.4819, 0.6385, 0.6307], ["O", 0.0474, 0.8569, 0.894], ["O", 0.8991, 0.9319, 0.7038], ["La", 0.2475, 0.308, 0.7504], ["O", 0.8974, 0.3553, 0.9725], ["O", 0.6209, 0.4461, 0.5118], ["La", 0.4356, 0.6331, 0.8437], ["N", 0.4955, 0.6402, 0.9518], ["La", 0.9067, 0.5362, 0.594], ["La", 0.7483, 0.8148, 0.5785], ["La", 0.998, 0.3006, 0.4904], ["La", 0.4571, 0.2922, 0.8479], ["La", 0.9272, 0.813, 0.7604], ["O", 0.4109, 0.4674, 0.8773], ["O", 0.4643, 0.938, 0.4621], ["O", 0.8845, 0.662, 0.5412], ["La", 0.7859, 0.3242, 0.8302], ["N", 0.0873, 0.6542, 0.4601], ["O", 0.028, 0.0976, 0.878], ["O", 0.1167, 0.1563, 0.4501], ["La", 0.7535, 0.6742, 0.8286], ["La", 0.9659, 0.2648, 0.9103], ["O", 0.3637, 0.1486, 0.8821], ["O", 0.8876, 0.4621, 0.6685], ["La", 0.9804, 0.1294, 0.7322]]}, "structure_after_r2scan": {"lattice_angstrom": [[11.782, 0.0, 0.0], [0.0, 11.782, 0.0], [0.0, 0.0, 35.005]], "sites_fractional": [["Ga", 0.0288, 0.0336, 0.4256], ["In", 0.2453, 0.2416, 0.4264], ["Ga", 0.992, 0.5417, 0.4317], ["In", 0.2299, 0.7073, 0.4303], ["Ga", 0.5104, 0.9972, 0.4162], ["In", 0.7271, 0.2305, 0.4242], ["Ga", 0.5363, 0.5468, 0.3963], ["In", 0.7312, 0.7464, 0.4186], ["As", 0.1131, 0.3863, 0.3872], ["As", 0.3803, 0.1244, 0.38], ["As", 0.1248, 0.8748, 0.3864], ["As", 0.3734, 0.6414, 0.3729], ["As", 0.614, 0.3659, 0.3779], ["As", 0.8883, 0.1333, 0.3816], ["As", 0.6154, 0.8744, 0.3738], ["As", 0.8832, 0.6323, 0.3791], ["Ga", 0.0055, 0.2583, 0.3396], ["In", 0.247, 0.9955, 0.3383], ["Ga", 0.0045, 0.7575, 0.3392], ["In", 0.2442, 0.4932, 0.3371], ["Ga", 0.493, 0.2443, 0.3358], ["In", 0.7589, 0.0069, 0.3368], ["Ga", 0.4996, 0.7536, 0.3326], ["In", 0.7562, 0.501, 0.3369], ["As", 0.1151, 0.125, 0.2945], ["As", 0.385, 0.375, 0.2945], ["As", 0.1151, 0.625, 0.2945], ["As", 0.385, 0.875, 0.2945], ["As", 0.6151, 0.125, 0.2945], ["As", 0.885, 0.375, 0.2945], ["As", 0.6151, 0.625, 0.2945], ["As", 0.885, 0.875, 0.2945], ["Ga", 0.0, 0.0, 0.2524], ["In", 0.25, 0.25, 0.2524], ["Ga", 0.0, 0.5, 0.2524], ["In", 0.25, 0.75, 0.2524], ["Ga", 0.5, 0.0, 0.2524], ["In", 0.75, 0.25, 0.2524], ["Ga", 0.5, 0.5, 0.2524], ["In", 0.75, 0.75, 0.2524], ["As", 0.1151, 0.375, 0.2104], ["As", 0.385, 0.125, 0.2104], ["As", 0.1151, 0.875, 0.2104], ["As", 0.385, 0.625, 0.2104], ["As", 0.6151, 0.375, 0.2104], ["As", 0.885, 0.125, 0.2104], ["As", 0.6151, 0.875, 0.2104], ["As", 0.885, 0.625, 0.2104], ["Ga", 0.0, 0.25, 0.1683], ["In", 0.25, 0.0, 0.1683], ["Ga", 0.0, 0.75, 0.1683], ["In", 0.25, 0.5, 0.1683], ["Ga", 0.5, 0.25, 0.1683], ["In", 0.75, 0.0, 0.1683], ["Ga", 0.5, 0.75, 0.1683], ["In", 0.75, 0.5, 0.1683], ["As", 0.1151, 0.125, 0.1262], ["As", 0.385, 0.375, 0.1262], ["As", 0.1151, 0.625, 0.1262], ["As", 0.385, 0.875, 0.1262], ["As", 0.6151, 0.125, 0.1262], ["As", 0.885, 0.375, 0.1262], ["As", 0.6151, 0.625, 0.1262], ["As", 0.885, 0.875, 0.1262], ["Ga", 0.9979, 0.0003, 0.0843], ["In", 0.2591, 0.2386, 0.0841], ["Ga", 0.996, 0.5015, 0.0863], ["In", 0.2465, 0.7557, 0.0855], ["Ga", 0.5043, 0.9947, 0.0798], ["In", 0.7444, 0.2551, 0.0824], ["Ga", 0.5057, 0.4971, 0.084], ["In", 0.7437, 0.7563, 0.0801], ["As", 0.1059, 0.3612, 0.0475], ["As", 0.388, 0.1214, 0.0376], ["As", 0.1194, 0.8842, 0.0418], ["As", 0.3847, 0.6252, 0.0459], ["As", 0.6206, 0.3874, 0.0375], ["As", 0.8745, 0.1167, 0.0423], ["As", 0.6105, 0.8714, 0.031], ["As", 0.8886, 0.621, 0.0426], ["Ga", 0.9783, 0.2567, 0.0049], ["In", 0.2832, 0.9619, 0.9963], ["Ga", 0.0273, 0.7306, 0.0058], ["In", 0.2192, 0.5163, 0.0164], ["Ga", 0.5118, 0.2509, 0.9965], ["In", 0.7219, 0.0458, 0.9921], ["Ga", 0.4571, 0.7389, 0.9919], ["In", 0.7847, 0.4878, 0.9935], ["N", 0.35, 0.829, 0.9652], ["La", 0.7169, 0.2973, 0.6569], ["La", 0.4924, 0.1464, 0.7104], ["La", 0.262, 0.2273, 0.9407], ["O", 0.238, 0.6019, 0.8118], ["La", 0.2303, 0.6179, 0.7427], ["La", 0.7423, 0.5816, 0.4946], ["O", 0.3972, 0.9652, 0.5408], ["O", 0.1246, 0.9835, 0.6992], ["La", 0.2135, 0.1295, 0.662], ["La", 0.5106, 0.0953, 0.6031], ["La", 0.5724, 0.4469, 0.7621], ["O", 0.2222, 0.0289, 0.943], ["La", 0.958, 0.7933, 0.4977], ["N", 0.7769, 0.784, 0.4741], ["La", 0.2972, 0.3102, 0.562], ["La", 0.7097, 0.0909, 0.7779], ["O", 0.1446, 0.3177, 0.8997], ["O", 0.821, 0.6392, 0.7334], ["O", 0.7756, 0.6627, 0.6183], ["O", 0.9596, 0.7978, 0.9648], ["O", 0.7016, 0.4131, 0.5942], ["O", 0.7502, 0.5618, 0.9414], ["O", 0.6184, 0.45, 0.698], ["O", 0.6184, 0.6004, 0.4359], ["O", 0.2493, 0.8265, 0.6291], ["La", 0.2401, 0.9535, 0.7534], ["La", 0.1893, 0.5749, 0.5135], ["O", 0.3671, 0.7997, 0.728], ["O", 0.7044, 0.1346, 0.7015], ["La", 0.7165, 0.6177, 0.6789], ["La", 0.7198, 0.9628, 0.668], ["O", 0.318, 0.7559, 0.8775], ["O", 0.5235, 0.2584, 0.6521], ["O", 0.296, 0.1295, 0.5968], ["O", 0.8541, 0.9118, 0.6229], ["O", 0.1162, 0.6131, 0.8891], ["La", 0.6284, 0.7577, 0.9225], ["La", 0.0866, 0.4239, 0.6706], ["O", 0.9478, 0.3913, 0.859], ["O", 0.7876, 0.7745, 0.8845], ["O", 0.9014, 0.9901, 0.7877], ["O", 0.5655, 0.2681, 0.7915], ["O", 0.6121, 0.098, 0.4406], ["O", 0.5475, 0.6331, 0.7899], ["O", 0.7197, 0.8355, 0.7945], ["La", 0.2344, 0.9388, 0.5762], ["O", 0.6201, 0.7953, 0.6944], ["O", 0.7491, 0.4802, 0.7981], ["O", 0.3069, 0.1276, 0.7259], ["N", 0.0905, 0.4601, 0.7385], ["O", 0.5929, 0.9005, 0.6144], ["La", 0.1387, 0.4521, 0.8492], ["O", 0.5878, 0.6808, 0.5395], ["O", 0.2477, 0.7457, 0.5471], ["O", 0.4418, 0.0218, 0.6623], ["O", 0.9035, 0.4615, 0.4661], ["La", 0.866, 0.9397, 0.8511], ["La", 0.4403, 0.8186, 0.6604], ["O", 0.0745, 0.0118, 0.6129], ["N", 0.8419, 0.2559, 0.7687], ["O", 0.4829, 0.2422, 0.5512], ["O", 0.1294, 0.6293, 0.9817], ["O", 0.4175, 0.3338, 0.9638], ["O", 0.1208, 0.7865, 0.7637], ["O", 0.8065, 0.0283, 0.9383], ["La", 0.7604, 0.0017, 0.4829], ["O", 0.0592, 0.1892, 0.9656], ["O", 0.9562, 0.971, 0.4663], ["O", 0.3732, 0.4893, 0.5332], ["O", 0.9015, 0.2499, 0.5495], ["La", 0.4498, 0.4547, 0.4774], ["La", 0.5336, 0.5213, 0.578], ["La", 0.9417, 0.6827, 0.9121], ["La", 0.6373, 0.1079, 0.9043], ["O", 0.3801, 0.4441, 0.7413], ["O", 0.1404, 0.3809, 0.5212], ["La", 0.15, 0.1291, 0.8393], ["La", 0.0109, 0.9859, 0.941], ["La", 0.2512, 0.6266, 0.6121], ["O", 0.7258, 0.1446, 0.6112], ["O", 0.2337, 0.9542, 0.8283], ["O", 0.7405, 0.1031, 0.845], ["N", 0.3404, 0.6389, 0.4717], ["La", 0.5543, 0.8126, 0.7565], ["O", 0.0416, 0.2252, 0.6836], ["O", 0.2486, 0.3007, 0.819], ["O", 0.5444, 0.9309, 0.8996], ["O", 0.7914, 0.22, 0.4786], ["O", 0.259, 0.317, 0.6782], ["O", 0.5445, 0.0067, 0.7544], ["O", 0.8591, 0.9309, 0.5398], ["La", 0.2798, 0.6572, 0.9327], ["O", 0.6118, 0.3044, 0.881], ["O", 0.9375, 0.7366, 0.823], ["La", 0.4643, 0.1043, 0.4988], ["La", 0.0276, 0.8762, 0.6573], ["O", 0.3455, 0.4418, 0.6063], ["La", 0.4115, 0.4381, 0.6706], ["O", 0.1216, 0.1299, 0.775], ["La", 0.4324, 0.7827, 0.5085], ["O", 0.358, 0.275, 0.4716], ["O", 0.6398, 0.0743, 0.5284], ["La", 0.352, 0.9443, 0.8962], ["N", 0.6102, 0.1638, 0.9684], ["La", 0.1356, 0.7686, 0.8359], ["La", 0.8895, 0.4452, 0.7452], ["O", 0.0741, 0.5422, 0.6103], ["La", 0.5565, 0.4633, 0.924], ["O", 0.242, 0.5721, 0.6752], ["La", 0.6975, 0.2686, 0.543], ["O", 0.5942, 0.625, 0.8749], ["La", 0.8992, 0.0715, 0.5851], ["O", 0.4725, 0.6285, 0.6332], ["O", 0.0258, 0.8588, 0.8894], ["O", 0.8888, 0.9264, 0.7031], ["La", 0.2241, 0.3013, 0.7506], ["O", 0.8923, 0.3561, 0.9757], ["O", 0.6165, 0.4361, 0.512], ["La", 0.4199, 0.6221, 0.8411], ["N", 0.4869, 0.6325, 0.9525], ["La", 0.8843, 0.5204, 0.5952], ["La", 0.7271, 0.8056, 0.5763], ["La", 0.9872, 0.2913, 0.4916], ["La", 0.438, 0.2854, 0.845], ["La", 0.912, 0.8048, 0.7593], ["O", 0.3949, 0.4605, 0.8769], ["O", 0.4597, 0.9301, 0.4607], ["O", 0.8712, 0.649, 0.5402], ["La", 0.7798, 0.3139, 0.8306], ["N", 0.0782, 0.6481, 0.4585], ["O", 0.9932, 0.1038, 0.8832], ["O", 0.1085, 0.1507, 0.4496], ["La", 0.7371, 0.6619, 0.8262], ["La", 0.9573, 0.2791, 0.9135], ["O", 0.3559, 0.1478, 0.884], ["O", 0.8665, 0.4555, 0.6663], ["La", 0.964, 0.1172, 0.7339]]}, "definitions": "The barrier for holes is the channel's valence edge less the insulator's, and that for electrons is the insulator's conduction edge less the channel's. By our own rule, the glass's valence edge passes over one filled level for every 20 anions, which in oxides usually puts it 0.2 to 0.7 eV under the highest, and with nitrogen can put it further. Its conduction edge passes over up to as many empty levels that are spread over fewer than ten atoms.", "run_times": ["r²SCAN and HSE06 on the channel's crystal in our DFT code (8 atoms): 279 s on 16 vCPUs (AMD EPYC).", "melt, quench and vibrations of the glass with PET-MAD, 6 runs (90 atoms): 1,530 to 3,086 s each on 4 vCPUs (AMD EPYC).", "r²SCAN relaxation of the glass in our DFT code, 6 runs (90 atoms): 169 to 448 s each on 16 vCPUs (AMD EPYC, Intel Xeon).", "levels of the glass in our DFT code, once with HSE06 and twice with dielectric-dependent PBE0, 6 runs (90 atoms): 265 to 980 s each on 16 vCPUs (AMD EPYC, Intel Xeon).", "melt and quench of the insulator on the channel with PET-MAD, 10 runs (226 atoms): 776 to 1,636 s each on 16 vCPUs (AMD EPYC).", "r²SCAN relaxation of the stack in our DFT code, 10 runs (226 atoms): 443 to 920 s each on 16 vCPUs (AMD EPYC, Intel Xeon)."]}